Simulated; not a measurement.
{"formula": "CoPt5", "space_group": "C2/m", "property": "magnetic ground state among collinear orders", "method": {"name": "r²SCAN", "program": "dft", "known_error": "On metals of V to Ni other than oxides and halides in our tests, it told rightly whether a magnet has a net moment or is an antiferromagnet in 82 of 96, made strong magnets' net moments 14% too large on average, and gave moments to 13 of 22 that have no magnetic order. Its competing phases and elements may have used any of our builds. Put on one zero, their energies agreed within 0.13 meV per atom in nine of ten, but about one magnetic run in fifty ended in another state."}, "notes": ["The moments are spins alone, and a site's is that within a sphere whose radius is about 0.4 of its atom's shortest bond.", "A label such as Pt1 counts that element's sites, in the structure's order.", "The values with spin–orbit coupling rest on a further run, with no atom moved and the spins started along c. All the others leave it out.", "Moments that are too large can reverse the polarisation's sign, as they do in iron.", "r²SCAN puts the magnetic metals Cr, Fe and Co too low in energy beside many of their compounds, so one that has been made can seem unstable, most of all where that element is among its competing phases.", "In our tests r²SCAN made most magnetic metals' net moments too large, a few by over half. A weak moment can be several times too large, and even a large one may not be real."], "caution": "Some of these results are doubtful; see the notes after them.", "values": {"magnetic_order": "ferromagnetic", "kind_of_order_is_decided_in_this_method": true, "net_moment_μB_per_formula_unit": 4.04, "magnetisation_T": 0.53, "site_moments_μB": {"Co": 2.32, "Pt1": 0.41, "Pt2": 0.35, "Pt3": 0.37}, "spin_polarisation_at_fermi_level_percent": -23, "with_spin_orbit": {"sizes_of_spin_moments_μB": {"Co": 2.29, "Pt": 0.27}, "net_spin_moment_μB_per_formula_unit": 3.51}, "without_it_on_the_same_k_points": {"sizes_of_spin_moments_μB": {"Co": 2.33, "Pt": 0.29}, "net_spin_moment_μB_per_formula_unit": 3.64}}, "structure": {"cell": {"a": 12.019, "b": 2.758, "c": 5.509, "beta": 103.44}, "sites": [["Co", "2a", 0, 0, 0], ["Pt", "2c", 0, 0, 0.5], ["Pt", "4i", 0.3357, 0, 0.1648], ["Pt", "4i", 0.3397, 0, 0.6752]], "relaxed_in": "r²SCAN", "starting_structure": "a calculated one from the Alexandria database"}, "ground_state": {"method": "r²SCAN", "program": "dft", "energy_above_hull_meV_per_atom": 12}, "notes_on_the_results": {"notes": ["By their coarse meshes of k-points, the list's energies can be several meV off.", "The polarisation is averaged over about 0.1 eV, and is negative since it favours the minority spin.", "This is the lowest state found from 12 collinear starts. The list's distances and energies, per Co, are from rougher runs with fewer k-points, on the structure relaxed from parallel spins. With the two compared states relaxed and with the full k-points, the best other state lies 44 meV per Co higher. The list leaves out further states, from +4.7 up."]}}